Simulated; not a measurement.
{"formula": "KCuVCl5", "space_group": "C2/c", "property": "relaxed structure and formation energy", "method": {"name": "r²SCAN+U (U = 1 eV on V)", "program": "dft", "known_error": "On oxides and halides with a U in our tests, it missed measured formation enthalpies by 0.03 eV per atom and volumes by 1% on average. Its competing phases and elements may have used any of our builds. Put on one zero, their energies agreed within 0.13 meV per atom in nine of ten, but about one magnetic run in fifty ended in another state."}, "notes": ["A learned potential took the relaxation's first steps, and DFT finished it. No distortion of lower symmetry was looked for, except any that an order of spins or orbitals brings, so the crystal may be unstable against one.", "The hull is built from a list of measured and predicted phases of these elements, in the same method. Most of those were relaxed by a learned potential and then loosely by DFT, which in a few left the potential's cell as it was.", "The energies of the metals with a U, and of O₂, F₂ and Cl₂, each have a shift that is fitted to measured formation enthalpies.", "A label such as Cl1 counts that element's sites, in the structure's order.", "The formation energy is relative to bcc K, fcc Cu, V's fitted energy and Cl₂'s fitted energy.", "Our list of phases has no other structure of this formula, so none was compared.", "r²SCAN binds monovalent Cu in halides too weakly against divalent Cu and the metal, by 0.3 to 0.5 eV for each Cu atom in our tests against measurement. So it makes the real CuCl, CuBr and CuI unstable, and halides with less Cu too stable.", "In our tests on five chlorides and bromides, the gap in r²SCAN with a U was up to 1.5 eV too narrow.", "r²SCAN+U can choose the wrong magnetic order, or give one to a crystal that really has none."], "caution": "Some of these results are doubtful; see the notes after them.", "structure": {"cell": {"a": 8.152, "b": 11.164, "c": 9.15, "beta": 111.08}, "sites": [["K", "4e", 0, 0.3473, 0.25], ["Cu", "4e", 0, 0.6853, 0.25], ["V", "4a", 0, 0, 0], ["Cl", "4e", 0, 0.0734, 0.25], ["Cl", "8f", 0.1028, 0.1952, 0.5985], ["Cl", "8f", 0.2004, 0.4317, 0.94]], "relaxed_in": "r²SCAN+U (U = 1 eV on V)", "before_relaxation": {"source": "a calculated one from the Alexandria database", "space_group": "C2/c", "cell": {"a": 8.331, "b": 11.369, "c": 9.122, "beta": 112.23}, "sites": [["K", "4e", 0, 0.3429, 0.25], ["Cu", "4e", 0, 0.69, 0.25], ["V", "4a", 0, 0, 0], ["Cl", "4e", 0, 0.0668, 0.25], ["Cl", "8f", 0.1006, 0.1948, 0.5962], ["Cl", "8f", 0.2036, 0.4343, 0.9311]]}}, "values": {"formation_energy_eV_per_atom": -1.459, "energy_above_hull_meV_per_atom": 16, "band_gap_eV": 0.27, "gap_is_direct": true, "least_direct_gap_eV": 0.27, "density_g_per_cm3": 2.83, "volume_Å3_per_atom": 24.28, "magnetic_order": "ferromagnetic", "kind_of_order_is_decided_in_this_method": true, "net_moment_μB_per_formula_unit": 2.0, "dimensions_of_bonding": 3, "is_polar": false, "nearest_neighbours_Å": {"Cu–Cl": 2.29, "V–Cl": 2.39, "K–Cl": 3.06}, "neighbours": {"K": "9 Cl (7 at 3.06 to 3.44 and 2 at 3.86 Å) and 1 Cu at 3.77 Å", "Cu": "4 Cl (2 at 2.29 and 2 at 2.31 Å) [CuCl₄ tetrahedron, angles 101 to 118°]", "V": "6 Cl (2 at 2.39 and 4 at 2.43 Å) [VCl₆ octahedron, angles 86 to 94°]", "Cl1": "2 V at 2.43 Å (141° apart) and 1 K at 3.06 Å", "Cl2": "1 Cu at 2.29 Å, 1 V at 2.39 Å (Cu–Cl–V 127°) and 2 K at 3.07 and 3.44 Å", "Cl3": "1 Cu at 2.31 Å, 1 V at 2.43 Å (Cu–Cl–V 137°) and 2 K at 3.12 and 3.86 Å"}, "lowest_mixture_of_other_formulas": [{"formula": "KV2Cl6", "space_group": "P-31m", "share_of_atoms": 0.375, "formation_energy_eV_per_atom": -1.719, "structure_is_from": "Alexandria"}, {"formula": "Cu3Cl4", "space_group": "I-42m", "share_of_atoms": 0.292, "formation_energy_eV_per_atom": -0.68, "structure_is_from": "OQMD"}, {"formula": "K3V2Cl9", "space_group": "P6_3/mmc", "share_of_atoms": 0.194, "formation_energy_eV_per_atom": -1.839, "structure_is_by_analogy": true}, {"formula": "K3VCl6", "space_group": "P2_1/c", "share_of_atoms": 0.139, "formation_energy_eV_per_atom": -1.981, "structure_is_by_analogy": true}], "energy_above_that_mixture_meV_per_atom": 16}, "notes_on_the_results": {"notes": ["Through its 4 Cl, Cu shares corners with 4 V. Through its 6 Cl, V shares corners with 4 Cu and 2 V (V–Cl–V 141°). That count leaves out K.", "Occupations of the d shells' natural orbitals, out of 1 for each spin, with U = 1 eV on V: V, majority 0.99 × 2, 0.33, 0.27, 0.23 and minority 0.22, 0.19, 0.08, 0.06 × 2.", "The electrons with a U may settle in several states, and this is the lowest that a search found in this cell.", "The band gap is direct, at Γ. Both edges of the gap belong to the majority spin."]}, "run_times": {"relaxation_and_ground_state": ["The learned potential PET-OMat, first guess at the structure, which DFT may not use (16 atoms): 8 s on 4 vCPUs (Intel Xeon).", "r²SCAN+U single point, 5 runs (16 atoms): from 14 s (16 k-points, spin-polarised, light settings) to 51 s (24 k-points, spin-polarised) on 4 vCPUs (Intel Xeon), summing to 2.5 min.", "r²SCAN+U single point, 16 runs (spin-polarised): from 16 s (16 atoms, 48 k-points, light settings) to 5.5 min (32 atoms, 60 k-points) on 16 vCPUs, summing to 21 min.", "r²SCAN+U search for the lowest filling of the orbitals, 2 runs (16 atoms, 9 k-points, spin-polarised, light settings): 43 s to 5.1 min each on 4 vCPUs (Intel Xeon).", "r²SCAN+U relaxation (16 atoms, 48 k-points, spin-polarised, 6 steps): 61 s on 16 vCPUs (Intel Xeon).", "r²SCAN+U single point with band energies, 2 runs (16 atoms, 120 k-points, spin-polarised): 19 s (bands at 5 k-points) and 43 s (bands at 114 k-points) on 16 vCPUs (Intel Xeon).", "Together these used 6.8 vCPU-hours."]}}